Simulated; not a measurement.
{"formula": "FrLi3Po2", "space_group": "C2/m", "property": "relaxed structure and formation energy", "method": {"name": "r²SCAN+rVV10", "program": "our DFT code", "known_error": "On compounds with a large volume per atom in our tests, it missed measured formation enthalpies by 0.06 eV per atom and volumes by 1.7% on average."}, "notes": ["A learned potential took the relaxation's first steps, and DFT finished it. No distortion of lower symmetry was looked for, except any that an order of spins or orbitals brings, so the crystal may be unstable against one.", "The values with spin–orbit coupling rest on a further run, with no atom moved. All the others leave it out. In our tests on six compounds, our DFT code and VASP differed by 0.01 eV per atom on average in the coupling's effect on the formation energy.", "The hull is built from a list of measured and predicted phases of these elements, in the same method. Most of those were relaxed by a learned potential and then loosely by DFT, which in a few left the potential's cell as it was.", "The density takes Po's mass number as 209.", "A label such as Li1 counts that element's sites, in the structure's order.", "Our list of phases has no other structure of this formula, so none was compared.", "Nearly all the compounds of Fr and Po from which the hull is built are copies of like elements' compounds, so a missing competing phase is likelier than usual.", "Polonium and francium have no stable isotopes, so this crystal is radioactive.", "Without spin–orbit coupling, the gap in r²SCAN+rVV10 of a compound of Pb, Bi or Po can be far wider than the real one, as it is in PbTe and Bi₂Te₃.", "With spin–orbit coupling a gap in r²SCAN+rVV10 is usually too narrow, so it needn't be nearer the real one than the gap without."], "structure": {"cell": {"a": 18.557, "b": 4.822, "c": 9.436, "beta": 112.56}, "sites": [["Fr", "4i", 0.1327, 0, 0.042], ["Li", "4i", 0.0663, 0, 0.4015], ["Li", "4i", 0.309, 0, 0.5331], ["Li", "4i", 0.4084, 0, 0.38], ["Po", "4i", 0.1968, 0, 0.6716], ["Po", "4i", 0.4737, 0, 0.7379]], "relaxed_in": "r²SCAN+rVV10", "before_relaxation": {"source": "a guess, made by putting other elements into another crystal's structure, with its cell estimated from like compounds, by learned potentials and a fit to DFT's volumes", "space_group": "C2/m", "cell": {"a": 18.619, "b": 4.862, "c": 9.518, "beta": 112.91}, "sites": [["Fr", "4i", 0.1326, 0, 0.0405], ["Li", "4i", 0.0678, 0, 0.4015], ["Li", "4i", 0.3091, 0, 0.5347], ["Li", "4i", 0.4049, 0, 0.371], ["Po", "4i", 0.1986, 0, 0.6758], ["Po", "4i", 0.474, 0, 0.7394]]}}, "values": {"formation_energy_eV_per_atom": -1.015, "energy_above_hull_meV_per_atom": 10, "band_gap_eV": 2.03, "gap_is_direct": true, "least_direct_gap_eV": 2.03, "density_g_per_cm3": 5.64, "volume_Å3_per_atom": 32.49, "magnetic_order": "none", "formation_energy_with_spin_orbit_eV_per_atom": -0.944, "band_gap_with_spin_orbit_eV": 1.39, "least_direct_gap_with_spin_orbit_eV": 1.39, "dimensions_of_bonding": 3, "is_polar": false, "nearest_neighbours_Å": {"Li–Po": 2.71, "Li–Li": 2.74, "Fr–Li": 4.03}, "neighbours": {"Fr": "7 Li at 4.03 to 4.53 Å, 7 Po at 4.03 to 4.14 Å and 3 Fr (1 at 4.68 and 2 at 4.82 Å)", "Li1": "3 Po (2 at 2.71 and 1 at 2.76 Å), 5 Li (2 at 3.09, 2 at 3.23 and 1 at 3.61 Å) and 2 Fr at 4.03 and 4.39 Å [3 more Li at 3.74 to 4.19 Å]", "Li2": "5 Li (1 at 2.74, 2 at 3.15 and 2 at 3.23 Å) and 4 Po (1 at 2.85, 1 at 2.92 and 2 at 3.07 Å)", "Li3": "4 Li (1 at 2.74, 2 at 3.09 and 1 at 3.28 Å), 4 Po (1 at 2.81, 2 at 3.02 and 1 at 3.12 Å) and 2 Fr at 4.46 Å [2 more Li at 3.74 Å]", "Po1": "6 Li at 2.76 to 3.07 Å and 3 Fr (2 at 4.07 and 1 at 4.10 Å)", "Po2": "5 Li at 2.71 to 3.12 Å and 4 Fr (2 at 4.03 and 2 at 4.14 Å)"}, "lowest_mixture_of_other_formulas": [{"formula": "Li2Po", "space_group": "Fm-3m", "share_of_atoms": 0.5, "formation_energy_eV_per_atom": -0.981, "structure_is_by_analogy": true}, {"formula": "FrLiPo", "space_group": "P4/nmm", "share_of_atoms": 0.5, "formation_energy_eV_per_atom": -1.07, "structure_is_by_analogy": true}], "energy_above_that_mixture_meV_per_atom": 10}, "notes_on_the_results": {"notes": ["The formation energy is relative to bcc Fr (a calculated form, as the solid has never been made), bcc Li and simple cubic Po.", "The relaxed crystal is itself among the listed phases, one built by analogy with a form of CsLi₃Te₂.", "No moments survive from a start with parallel spins.", "The band gap is direct, at Γ."]}, "run_times": {"relaxation_and_ground_state": ["The learned potential PET-MAD, first guess at the structure, which DFT may not use (12 atoms): 22 s on 4 vCPUs (Intel Xeon).", "Our DFT code, r²SCAN+rVV10 single point, 2 runs (12 atoms): 31 s (16 k-points) and 74 s (24 k-points, spin-polarised) on 4 vCPUs (Intel Xeon).", "Our DFT code, r²SCAN+rVV10 single point (12 atoms, 108 k-points): 17 s on 16 vCPUs (Intel Xeon).", "Our DFT code, r²SCAN+rVV10 relaxation (12 atoms, 24 k-points, 11 steps): 1.7 min on 16 vCPUs (Intel Xeon).", "Our DFT code, r²SCAN+rVV10 single point with band energies (12 atoms, 24 k-points, bands at 62 k-points): 8 s on 16 vCPUs (AMD EPYC).", "Our DFT code, r²SCAN+rVV10 single point with band energies (12 atoms, 24 k-points, bands at 11 k-points): 46 s on 4 vCPUs (Intel Xeon).", "Our DFT code, r²SCAN+rVV10+SOC single point with band energies, 2 runs (12 atoms, 16 k-points): 58 s (bands at 10 k-points) and 10 min (with a search for the band edges over many further k-points) on 16 vCPUs (Intel Xeon).", "Together these used 3.7 vCPU-hours."]}}